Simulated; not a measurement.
{"formula": "CoAu2F8", "space_group": "C2/m", "property": "band gap", "method": {"name": "HSE06, without phonons or spin–orbit coupling", "program": "dft", "known_error": "In our tests HSE06 left no gap in two magnets that are measured to have one of about 1 eV or more."}, "notes": ["The calculation keeps the crystal's symmetry, so it could miss a gap that needs orbitals or charges to order, or atoms to pair.", "The remaining notes are on the crystal's structure and ground state.", "r²SCAN+U+rVV10 can choose the wrong magnetic order, or give one to a crystal that really has none."], "caution": "The crystal's structure or ground state is in some doubt; see the notes after the results.", "structure": {"cell": {"a": 10.289, "b": 6.798, "c": 4.195, "beta": 105.75}, "sites": [["Co", "2a", 0, 0, 0], ["Au", "4i", 0.3633, 0, 0.7558], ["F", "4i", 0.1079, 0, 0.7382], ["F", "4i", 0.3676, 0, 0.2625], ["F", "8j", 0.1296, 0.2111, 0.2492]], "relaxed_in": "r²SCAN+U+rVV10 (U = 2.3 eV on Co)", "starting_structure": "a calculated one from the Alexandria database"}, "values": {"band_gap_eV": 0.0, "sizes_of_the_largest_moments_within_atomic_spheres_μB": {"Co": 3.04, "F": 0.2}}, "ground_state": {"method": "r²SCAN+U+rVV10", "program": "dft", "energy_above_hull_meV_per_atom": 131, "band_gap_eV": 0.0, "band_gap_with_spin_orbit_eV": 0.0, "magnetic_order": "ferromagnetic", "kind_of_order_is_decided_in_this_method": false}, "notes_on_the_results": {"notes": ["Neither spin has a gap at the Fermi level in HSE06.", "The remaining notes are on the crystal's structure and ground state.", "The crystal lies 131 meV per atom above another structure of this formula, one built by analogy with a form of NiAu₂F₈, in space group P2_1/c.", "The magnetic order is undecided, since the lowest states are too close to rank with confidence.", "The crystal comes out as a metal with its U, which suits insulators: a U favours moments, and an order of charges or orbitals that would open a gap can be missed."]}, "run_times": {"this_property": ["HSE06 single point with band energies, 2 runs (11 atoms, 112 k-points, bands at 11 k-points, spin-polarised): 48 to 59 s each on 16 vCPUs (AMD EPYC).", "PBEsol+U single point, 2 runs (11 atoms, 30 k-points, spin-polarised): 7 to 8 s each on 4 vCPUs (AMD EPYC).", "PBEsol+U search for the lowest filling of the orbitals (11 atoms, 30 k-points, spin-polarised, light settings): 21 s on 4 vCPUs (AMD EPYC).", "Together these used 31 vCPU-minutes."]}}